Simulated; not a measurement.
{"material": "amorphous SiO₂/largely crystalline HfO₂ with an oxide layer of 50% Ca and 50% U", "family": "dipole layers between amorphous silica and largely crystalline hafnia", "design": {"dopant": "U", "codopant": "Ca", "share": 50}, "added_cations_1e14_per_cm2": {"Ca": 3.63, "U": 3.63}, "method": "Learned potentials made this structure. NEP89 quenched the two films, and PET-MAD relaxed them, and then, with every mass set to 25 u, melted the middle of the stack at 5000 K, held it at 3200 K for 4.5 ps, cooled it to 1400 K in 9 ps and then to 100 K, and relaxed it. r²SCAN at 500 eV (PAW, Γ point, dipole correction) then relaxed it for up to 12 steps, towards 0.12 eV/Å. Atoms tagged 0 stayed where the potentials put them, and those tagged 2 moved as one body. The undoped stacks' and crystalline oxides' values were calculated beforehand in the DFT code, with the same PAW files. A threshold shift is the vacuum step of a blank, which is the same stack with a layer of HfO₂, less this stack's.", "check_against_measurements": "This method missed its check: for six elements, differences between mean shifts were 0.32 V off, where 0.25 was allowed and predicting no change gives 0.44. That supports a large change's direction, and not its size. The other quantities are unchecked. No measured shift was compared for Ca. No measured shift was compared for U.", "limits": "There is no silicon channel, gate metal or fixed charge, and the layer was put at the interface by hand. The potentials have no explicit long-range electrostatics. PET-MAD's energies favour large dipoles more than r²SCAN's do, so it probably exaggerates differences between layers. The slab's free faces can set its gap. The melt's height is fixed by an assumed volume for each oxide, which the added thickness mostly repeats.", "note": "This is one small glass. Its step scatters from glass to glass by 0.6 to 1.2 V, depending on the layer, so only the mean of many is a prediction. A state's shares are as the DFT code divides it among the atoms, and another division would give other shares.", "zero_of_the_shifts": "The blank only adds HfO₂ to HfO₂, which should shift nothing, yet its vacuum step lies 0.26 ± 0.05 V from that of the stack with no layer, for an unknown cause. So the zero of these shifts is unsure by about that much, and those from the blank were mostly more negative than the measured ones.", "threshold_shift_of_all_cells_V": {"mean": -0.321, "standard_error": 0.074, "cells": 124, "mean_from_the_stack_with_no_layer": -0.041}, "r2SCAN": {"vacuum_step_hafnia_less_silica_eV": -0.541, "slab_gap_eV": 1.38, "highest_filled_state_shares": {"O": 0.95, "Si": 0.0, "Hf": 0.05, "Ca": 0.0, "U": 0.0}, "lowest_empty_state_shares": {"O": 0.09, "Si": 0.0, "Hf": 0.0, "Ca": 0.0, "U": 0.9}, "threshold_shift_V": -1.154, "largest_force_left_eV_per_angstrom": 0.292, "dopants": {"Ca": {"effective_coordination_number": 4.79, "oxygen_bond_angstrom": 2.35, "share_of_its_oxygens_on_Si": 0.41, "share_of_its_oxygens_on_Hf": 0.47}, "U": {"effective_coordination_number": 4.94, "oxygen_bond_angstrom": 2.044, "share_of_its_oxygens_on_Si": 0.25, "share_of_its_oxygens_on_Hf": 0.45}}, "Si_O_Si_bridges": 43, "oxygens_on_one_Si": 10, "O_O_bonds": 0}, "structure_from_the_learned_potentials": {"cell_angstrom": [10.5, 10.5, 30.0], "elements": "O O O O O Si Si O O O O O O O Si O O Si O O O Si Si Si Si O O Si O O O Si O Si O O O O O O O Si O O O Si O Si O O Si Si O O Si O Si O O Si Si O O O Si O Si O O Si O Si O O O O Hf Hf O Hf Hf O O O O O O O O Hf O O Hf Hf O Hf O Hf Hf O O O Hf O Hf Hf O Hf O Hf O O O O Hf O Hf Hf O Hf O Hf O Hf O O O O O O O O O O O O O O O Hf Hf Hf O O Ca O O O O O U O U O U O O O O Ca Ca O O Ca O O O U", "tags": "000100001100000111100001011101001111100100100110101111101101001110011110211212212211111222212122211111211222112122121222111211122212112221212112111111111111111111111111", "positions_angstrom": [[8.595, 2.858, 5.411], [7.49, 2.323, 7.721], [4.572, 2.184, 8.006], [1.869, 2.279, 14.838], [8.938, 7.068, 8.663], [7.246, 3.088, 6.312], [4.482, 1.883, 6.416], [7.182, 4.684, 6.595], [6.867, 3.997, 11.852], [4.425, 0.028, 9.856], [0.291, 10.341, 8.076], [3.583, 8.041, 5.959], [9.866, 8.601, 6.37], [5.073, 6.066, 6.523], [10.054, 2.414, 6.013], [8.194, 1.859, 12.298], [7.59, 3.318, 14.48], [4.682, 1.613, 9.58], [3.456, 2.192, 10.464], [5.875, 2.416, 5.732], [7.478, 7.368, 6.561], [3.532, 6.531, 6.563], [8.811, 2.454, 8.643], [4.542, 7.354, 11.619], [6.568, 6.095, 7.098], [8.652, 3.66, 9.719], [2.114, 8.909, 10.459], [3.137, 3.584, 11.224], [2.935, 6.519, 8.084], [2.965, 7.07, 12.054], [10.207, 0.818, 5.675], [3.209, 9.513, 6.547], [2.539, 2.193, 17.6], [9.91, 8.993, 12.016], [5.406, 6.029, 11.694], [1.687, 3.431, 11.876], [9.052, 1.157, 9.551], [2.65, 5.409, 5.75], [6.499, 6.269, 8.719], [6.074, 1.985, 10.345], [4.184, 0.282, 6.171], [2.167, 3.931, 6.291], [3.371, 4.703, 10.07], [8.343, 9.506, 8.188], [10.048, 2.59, 7.623], [7.686, 6.84, 9.667], [5.51, 8.419, 12.45], [9.527, 10.202, 9.085], [8.264, 5.946, 10.842], [0.786, 3.398, 5.587], [0.4, 2.21, 15.52], [8.73, 2.981, 13.357], [9.715, 9.341, 10.426], [4.432, 7.943, 10.107], [1.666, 7.43, 11.074], [2.064, 4.099, 7.925], [3.528, 9.202, 9.67], [4.5, 5.924, 14.399], [1.741, 9.798, 5.951], [8.296, 4.381, 11.126], [8.673, 8.107, 7.393], [3.147, 9.31, 8.149], [1.361, 6.229, 9.982], [7.349, 6.093, 14.067], [6.942, 8.863, 11.79], [3.262, 2.797, 5.886], [2.335, 5.307, 8.996], [7.13, 8.154, 10.368], [6.909, 10.399, 11.488], [6.674, 1.451, 11.804], [4.489, 0.705, 15.948], [0.245, 10.005, 6.486], [3.926, 2.649, 24.522], [2.5, 2.523, 20.411], [5.914, 7.851, 18.853], [1.484, 2.648, 24.583], [6.408, 2.246, 19.107], [2.633, 4.398, 24.157], [9.133, 7.898, 22.568], [9.375, 0.739, 20.261], [0.045, 6.147, 23.058], [9.174, 9.653, 24.519], [4.794, 6.02, 20.866], [0.149, 6.101, 21.002], [10.089, 2.594, 14.104], [5.116, 2.663, 20.902], [6.128, 8.399, 15.308], [9.173, 2.652, 24.521], [6.732, 2.65, 24.576], [2.632, 0.898, 24.156], [6.413, 0.9, 22.758], [9.563, 8.576, 15.753], [7.879, 4.4, 24.15], [9.096, 4.721, 20.373], [1.484, 9.646, 24.581], [0.047, 2.65, 23.052], [9.136, 0.906, 22.565], [3.772, 0.849, 20.473], [0.94, 2.894, 18.847], [10.486, 9.672, 20.958], [5.777, 5.358, 16.619], [10.186, 2.673, 20.722], [2.632, 7.897, 24.158], [10.249, 0.797, 15.874], [0.668, 7.884, 20.335], [5.295, 6.15, 23.048], [6.409, 4.4, 22.759], [7.88, 7.899, 24.15], [2.43, 4.503, 18.88], [3.216, 0.144, 17.488], [3.885, 0.9, 22.571], [8.349, 8.549, 12.688], [6.733, 6.15, 24.574], [3.926, 9.652, 24.528], [7.959, 7.853, 14.942], [3.884, 7.904, 22.571], [4.381, 7.865, 20.206], [7.882, 0.9, 24.148], [1.161, 0.899, 22.767], [0.048, 9.648, 23.052], [4.884, 3.801, 18.672], [7.971, 7.81, 18.68], [7.706, 3.782, 19.295], [5.295, 2.65, 23.049], [3.684, 6.241, 17.633], [2.68, 10.149, 19.436], [4.168, 8.787, 17.041], [1.159, 4.4, 22.771], [1.486, 6.147, 24.589], [3.928, 6.15, 24.525], [6.912, 2.246, 17.147], [6.734, 9.651, 24.576], [1.619, 9.594, 17.032], [7.484, 1.063, 20.178], [9.13, 4.406, 22.566], [3.882, 4.404, 22.568], [9.174, 6.149, 24.53], [8.176, 6.44, 20.028], [1.161, 7.894, 22.77], [10.208, 9.848, 17.156], [5.294, 9.651, 23.053], [3.785, 4.178, 20.437], [7.342, 0.236, 14.989], [6.411, 7.901, 22.759], [2.225, 4.371, 13.858], [10.313, 7.732, 18.58], [4.794, 0.992, 18.756], [0.331, 7.618, 11.973], [4.063, 3.908, 12.536], [7.755, 7.024, 16.866], [5.17, 7.193, 16.653], [10.272, 4.599, 18.771], [3.715, 4.028, 17.077], [2.301, 4.814, 16.061], [5.789, 4.89, 13.417], [5.667, 1.655, 13.046], [4.898, 3.295, 15.282], [4.936, 9.639, 20.976], [0.007, 1.095, 18.632], [8.36, 4.053, 17.075], [1.291, 1.379, 12.8], [0.079, 10.144, 12.813], [2.482, 7.433, 19.776], [1.363, 6.243, 17.796], [9.305, 4.164, 12.371], [8.682, 9.699, 18.67], [0.053, 3.237, 16.726], [6.111, 1.6, 15.204]]}, "structure_after_r2SCAN": {"cell_angstrom": [10.5, 10.5, 30.0], "elements": "O O O O O Si Si O O O O O O O Si O O Si O O O Si Si Si Si O O Si O O O Si O Si O O O O O O O Si O O O Si O Si O O Si Si O O Si O Si O O Si Si O O O Si O Si O O Si O Si O O O O Hf Hf O Hf Hf O O O O O O O O Hf O O Hf Hf O Hf O Hf Hf O O O Hf O Hf Hf O Hf O Hf O O O O Hf O Hf Hf O Hf O Hf O Hf O O O O O O O O O O O O O O O Hf Hf Hf O O Ca O O O O O U O U O U O O O O Ca Ca O O Ca O O O U", "tags": "000100001100000111100001011101001111100100100110101111101101001110011110211212212211111222212122211111211222112122121222111211122212112221212112111111111111111111111111", "positions_angstrom": [[8.595, 2.858, 5.411], [7.49, 2.323, 7.721], [4.572, 2.184, 8.006], [1.936, 1.773, 14.562], [8.938, 7.068, 8.663], [7.246, 3.088, 6.312], [4.482, 1.883, 6.416], [7.182, 4.684, 6.595], [6.892, 3.929, 11.754], [4.506, -0.0, 9.821], [0.291, 10.341, 8.076], [3.583, 8.041, 5.959], [9.866, 8.601, 6.37], [5.073, 6.066, 6.523], [10.054, 2.414, 6.013], [8.316, 1.837, 12.112], [7.729, 3.145, 14.387], [4.798, 1.578, 9.539], [3.688, 2.169, 10.548], [5.875, 2.416, 5.732], [7.478, 7.368, 6.561], [3.532, 6.531, 6.563], [8.811, 2.454, 8.643], [4.601, 7.32, 11.62], [6.568, 6.095, 7.098], [8.708, 3.674, 9.699], [2.192, 8.958, 10.506], [3.141, 3.534, 11.208], [2.935, 6.519, 8.084], [3.025, 7.093, 12.061], [10.207, 0.818, 5.675], [3.209, 9.513, 6.547], [2.798, 1.836, 17.311], [9.946, 8.982, 11.992], [5.413, 5.957, 11.669], [1.665, 3.16, 11.694], [9.047, 1.151, 9.544], [2.65, 5.409, 5.75], [6.499, 6.269, 8.719], [6.26, 1.884, 10.17], [4.184, 0.282, 6.171], [2.167, 3.931, 6.291], [3.348, 4.664, 10.067], [8.343, 9.506, 8.188], [10.048, 2.59, 7.623], [7.696, 6.813, 9.668], [5.573, 8.366, 12.47], [9.527, 10.202, 9.085], [8.299, 5.926, 10.837], [0.786, 3.398, 5.587], [0.481, 1.755, 15.282], [8.853, 2.861, 13.247], [9.75, 9.311, 10.4], [4.472, 7.915, 10.104], [1.736, 7.451, 11.09], [2.064, 4.099, 7.925], [3.592, 9.185, 9.655], [4.708, 5.982, 14.364], [1.741, 9.798, 5.951], [8.341, 4.364, 11.116], [8.673, 8.107, 7.393], [3.147, 9.31, 8.149], [1.401, 6.258, 9.998], [7.422, 5.822, 13.809], [7.01, 8.804, 11.814], [3.262, 2.797, 5.886], [2.335, 5.307, 8.996], [7.139, 8.119, 10.376], [7.004, 10.332, 11.476], [6.805, 1.404, 11.656], [4.658, 0.336, 15.616], [0.245, 10.005, 6.486], [4.117, 2.097, 24.263], [2.695, 2.045, 20.123], [6.23, 7.272, 18.564], [1.676, 2.096, 24.323], [6.602, 1.821, 18.852], [2.825, 3.846, 23.898], [9.325, 7.345, 22.309], [9.59, 0.228, 20.0], [0.236, 5.595, 22.799], [9.366, 9.101, 24.259], [5.003, 5.478, 20.601], [0.397, 5.539, 20.749], [10.223, 2.466, 13.97], [5.307, 2.153, 20.635], [6.674, 8.189, 15.469], [9.365, 2.1, 24.262], [6.924, 2.098, 24.316], [2.824, 0.345, 23.897], [6.605, 0.348, 22.498], [9.902, 8.137, 15.52], [8.071, 3.847, 23.89], [9.286, 4.217, 20.142], [1.675, 9.094, 24.322], [0.238, 2.097, 22.793], [9.328, 0.354, 22.305], [3.98, 0.329, 20.201], [1.121, 2.44, 18.594], [10.687, 9.143, 20.703], [6.009, 4.978, 16.376], [10.377, 2.172, 20.45], [2.824, 7.344, 23.899], [10.209, 0.407, 15.629], [0.876, 7.354, 20.16], [5.486, 5.598, 22.789], [6.601, 3.848, 22.499], [8.072, 7.347, 23.891], [2.609, 4.103, 18.625], [3.449, -0.226, 17.192], [4.077, 0.348, 22.311], [8.431, 8.439, 12.656], [6.925, 5.598, 24.314], [4.118, 9.1, 24.268], [8.29, 7.395, 14.809], [4.076, 7.352, 22.312], [4.634, 7.307, 19.93], [8.074, 0.348, 23.888], [1.353, 0.347, 22.507], [0.24, 9.095, 22.792], [5.05, 3.359, 18.421], [8.342, 7.275, 18.402], [7.828, 3.41, 19.054], [5.487, 2.097, 22.79], [3.905, 5.883, 17.424], [2.796, 9.811, 19.108], [4.42, 8.41, 16.948], [1.351, 3.848, 22.512], [1.677, 5.595, 24.33], [4.12, 5.598, 24.266], [7.082, 1.865, 16.891], [6.925, 9.098, 24.317], [1.858, 9.299, 16.605], [7.723, 0.646, 19.873], [9.322, 3.854, 22.306], [4.073, 3.852, 22.309], [9.366, 5.597, 24.27], [8.475, 6.016, 19.832], [1.353, 7.342, 22.51], [10.46, 9.477, 16.927], [5.486, 9.098, 22.793], [3.955, 3.656, 20.21], [7.496, 0.133, 14.475], [6.602, 7.349, 22.5], [1.707, 3.967, 13.75], [10.572, 7.284, 18.357], [5.018, 0.531, 18.491], [0.399, 7.635, 11.98], [3.887, 3.964, 12.6], [8.246, 6.324, 16.613], [5.436, 6.838, 16.499], [10.433, 4.126, 18.536], [3.877, 3.681, 16.851], [2.477, 4.48, 15.797], [5.776, 4.733, 13.35], [5.744, 1.694, 12.836], [4.953, 3.036, 15.092], [5.101, 9.092, 20.676], [0.238, 0.623, 18.371], [8.491, 3.786, 16.839], [1.762, 0.952, 12.476], [0.094, 10.168, 12.756], [2.701, 7.038, 19.557], [1.568, 5.859, 17.54], [9.37, 4.141, 12.353], [8.923, 9.216, 18.427], [0.293, 2.782, 16.526], [6.243, 1.358, 14.965]]}, "run_times": ["melt and quench of 2 cells with the learned potential PET-MAD, 64 runs (168 atoms): 3,967 to 7,503 s each on 4 vCPUs (AMD EPYC).", "r²SCAN relaxation, 128 runs (168 atoms): 435 to 2,648 s each on 16 vCPUs (AMD EPYC, Intel Xeon).", "HSE06 single point, 4 runs (168 atoms): 721 to 2,052 s each on 16 vCPUs (AMD EPYC, Intel Xeon)."]}